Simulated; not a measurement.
{"formula": "MgNi3B", "space_group": "Pm-3m", "property": "Bader charges", "method": {"name": "r²SCAN, with Bader's analysis of the density", "program": "our DFT code", "known_error": "In our tests on over 100 crystals, our DFT code's and VASP's mean charges of an element differed by 0.01 e in the median, and by about 0.3 e at most, in perchlorates, where our DFT code's match a calculation with all the electrons."}, "notes": ["A Bader charge is not an oxidation state: in a salt it's usually smaller, and in an alloy it also counts how the atoms share the space.", "Our own script averages the atoms' charges, and gives any maximum of the density on a bond between two like atoms of a non-metal or metalloid to those atoms.", "Electrons between the atoms, as in an electride, count as an atom's unless the density has a maximum there."], "caution": "The crystal's structure or ground state is in some doubt; see the notes after the results.", "values": {"mean_charges_e": {"Mg": 1.61, "Ni": -0.39, "B": -0.44}, "mean_basin_volumes_Å3": {"Mg": 5.5, "Ni": 14.3, "B": 7.6}}, "structure": {"cell": {"a": 3.827}, "sites": [["Mg", "1a", 0, 0, 0], ["Ni", "3c", 0, 0.5, 0.5], ["B", "1b", 0.5, 0.5, 0.5]], "relaxed_in": "r²SCAN", "starting_structure": "a calculated one from the Open Quantum Materials Database"}, "ground_state": {"method": "r²SCAN", "program": "our DFT code", "energy_above_hull_meV_per_atom": 74, "magnetic_order": "ferromagnetic", "kind_of_order_is_decided_in_this_method": false}, "notes_on_the_results": {"notes": ["The remaining notes are on the crystal's structure and ground state.", "The crystal's relaxation began in space group R3m with 5 atoms in the primitive cell, and ended within 0.03 Å of the higher symmetry of space group Pm-3m.", "The magnetic order is undecided, since the lowest states are too close to rank with confidence. DFT often gives a metal weak moments that the real one lacks, so this one's may not be real."]}, "run_times": {"this_property": ["Our DFT code, r²SCAN single point with Bader charges (5 atoms, 1,458 k-points, spin-polarised): 2.1 min on 4 vCPUs (Intel Xeon)."]}}